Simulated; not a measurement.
{"subject": "Segregation of Ni to the coincidence interface of Rh(111) with two sheets of graphene", "series": ["Guests at the coincidence interface of Rh(111) with two sheets of graphene, in which the guest changes", "Ni at the interfaces of Rh (fcc), in which the other material or the faces that meet changes"], "method": "Plane-wave PAW r²SCAN+rVV10, at a cutoff of 480 eV, with no spin–orbit coupling, zero-point energy or entropy. The periodic cell has 155 sites and one guest for every 0.81 nm² of the interface, 9.7 Å from its images. Its size is fixed, and its second interface, whose atoms are held, is 15.8 Å away across the Rh. The learned potential PET-MAD proposed forms at the interface from 25 starts. r²SCAN+rVV10 relaxed 10 of those forms, mostly the likeliest to be lowest. The perfect crystal, in a cell of 108 sites, was searched likewise. The starts had the guest both on sites and in holes, and an atom that it replaces goes to the perfect crystal. A guest beside a vacancy wasn't tried, and a large one may lie lower there. Nor was it tried on the sites of the C or inside that, where it may lie lower. Relaxations ran to 0.015 eV/Å, looser than the program's default, on 6 k-points with a Gaussian smearing of 0.25 eV. Each energy is a single point on 35 k-points, at a smearing of 0.15 eV, with a search for lower electronic states, extrapolated to no smearing. In those the program solves a few k-points and interpolates to the rest, which isn't its default, and the search's trials take a coarser mesh. The other cells' meshes are about as dense. The other methods are such single points on r²SCAN+rVV10's lowest structures, scaled to their own volume of Rh: rev-vdW-DF2 (390 eV, lengths × 1.0064) and RPBE+D4 (390 eV, lengths × 0.995). Neighbours are an element's atoms up to 1.25 times as far as its nearest. A segregation energy is a form's energy less that of the guest's lowest form in the perfect crystal, so a negative one means that the interface binds it. Whether the guest would dissolve or precipitate isn't tested.", "known_errors": "In our tests on 6 cases at interfaces, twice the area moved the lowest segregation energy by 0.04 eV on average (8% of the mean size, and at most 0.11 eV), and the change in the work of separation by 0.07 eV on average (8% of the mean size, and at most 0.18 eV). Harder searches on other potentials found a form over 0.05 eV lower, in the bulk or at the interface, in none of 20 random cases, and on the faces in 4 of 20. None of those tests had a compound wire or SiO2. ", "lab_check": "Too few measurements could be compared to pass or fail our segregation energies at interfaces. Against the only one, a loosely measured enthalpy at Al's interface with Al₂O₃, r²SCAN bound the guest too weakly, by 57% of the measured size.", "clean_interface": {"method": "r²SCAN+rVV10", "surface_cells_of_wire_and_partner": [13, 16], "angle_between_their_shortest_lattice_vectors_deg": 13.9, "wire_strain_percent": 0, "partner_principal_strains_percent": [-1.6, -1.6], "wire_thickness_A": 15.8, "partner_thickness_A": 6.4, "wire_atoms_in_a_full_layer": 13, "wire_atoms_added_at_the_interface": 0, "wires_outer_layers": [{"atoms": 13, "spacing_from_the_partners_first_layer_A": 3.16}], "pairs_across_the_interface": {"Rh-C": {"shortest_A": 2.91}}, "work_of_separation_J_m2": 0.61, "work_of_parting_one_layer_within_the_wire_J_m2": 5.23, "found_by": "learned potentials' searches over translations and the number of the wire's atoms, with the lowest forms relaxed in r²SCAN+rVV10. The orientation and termination were chosen, and the interface was kept sharp."}, "doubts": ["Some of these results are doubtful; see the notes after them."], "in_the_perfect_crystal": [{"form": "in place of Rh", "r²SCAN+rVV10": {"site_without_the_guest": {"neighbours": "12 Rh at a mean 2.68 Å", "Voronoi_volume_A3": 13.6}, "guest_to_neighbours_A": {"Rh": [2.66, 2.66, 2.66, 2.66, 2.66, 2.66, 2.66, 2.66, 2.66, 2.66, 2.66, 2.66]}, "guest_Voronoi_volume_A3": 13.3, "largest_move_of_the_host_A": 0.02, "guest_Bader_charge_e": 0.26, "guest_Hirshfeld_moment_muB": 0.84}, "rev-vdW-DF2": {"guest_Hirshfeld_moment_muB": 0.0}, "RPBE+D4": {"guest_Hirshfeld_moment_muB": 0.0}}], "at_the_interface": [{"form": "in place of Rh, 3.7 Å from the plane", "such_places_per_nm2": 3.71, "r²SCAN+rVV10": {"site_without_the_guest": {"neighbours": "12 Rh at a mean 2.67 Å", "Voronoi_volume_A3": 13.4}, "guest_to_neighbours_A": {"Rh": [2.59, 2.59, 2.59, 2.65, 2.65, 2.66, 2.67, 2.67, 2.67, 2.67, 2.67, 2.67]}, "guest_Voronoi_volume_A3": 13.1, "largest_move_of_the_host_A": 0.07, "guest_Bader_charge_e": 0.34, "guest_Hirshfeld_moment_muB": 1.04, "segregation_energy_eV": -0.23}, "rev-vdW-DF2": {"guest_Hirshfeld_moment_muB": 0.32}, "RPBE+D4": {"guest_Hirshfeld_moment_muB": 0.44}}, {"form": "in place of Rh, 3.7 Å from the plane", "such_places_per_nm2": 3.71, "r²SCAN+rVV10": {"site_without_the_guest": {"neighbours": "12 Rh at a mean 2.67 Å", "Voronoi_volume_A3": 13.4}, "guest_to_neighbours_A": {"Rh": [2.59, 2.6, 2.6, 2.65, 2.65, 2.66, 2.67, 2.67, 2.67, 2.67, 2.67, 2.67]}, "guest_Voronoi_volume_A3": 13.1, "largest_move_of_the_host_A": 0.06, "guest_Bader_charge_e": 0.34, "guest_Hirshfeld_moment_muB": 1.04, "segregation_energy_eV": -0.22}}, {"form": "in place of Rh, 3.7 Å from the plane (the tightest site)", "such_places_per_nm2": 3.71, "r²SCAN+rVV10": {"site_without_the_guest": {"neighbours": "12 Rh at a mean 2.67 Å", "Voronoi_volume_A3": 13.4}, "guest_to_neighbours_A": {"Rh": [2.59, 2.59, 2.6, 2.65, 2.65, 2.65, 2.67, 2.67, 2.67, 2.67, 2.67, 2.67]}, "guest_Voronoi_volume_A3": 13.1, "largest_move_of_the_host_A": 0.06, "guest_Bader_charge_e": 0.34, "guest_Hirshfeld_moment_muB": 1.04, "segregation_energy_eV": -0.22}}, {"form": "in place of Rh, 3.7 Å from the plane", "such_places_per_nm2": 1.24, "r²SCAN+rVV10": {"site_without_the_guest": {"neighbours": "12 Rh at a mean 2.67 Å", "Voronoi_volume_A3": 13.4}, "guest_to_neighbours_A": {"Rh": [2.59, 2.6, 2.6, 2.65, 2.65, 2.65, 2.67, 2.67, 2.67, 2.67, 2.67, 2.67]}, "guest_Voronoi_volume_A3": 13.1, "largest_move_of_the_host_A": 0.06, "guest_Bader_charge_e": 0.34, "guest_Hirshfeld_moment_muB": 1.03, "segregation_energy_eV": -0.22}}, {"form": "in place of Rh, 3.7 Å from the plane", "such_places_per_nm2": 3.71, "r²SCAN+rVV10": {"site_without_the_guest": {"neighbours": "12 Rh at a mean 2.67 Å", "Voronoi_volume_A3": 13.4}, "guest_to_neighbours_A": {"Rh": [2.6, 2.6, 2.6, 2.65, 2.65, 2.66, 2.66, 2.66, 2.67, 2.67, 2.67, 2.67]}, "guest_Voronoi_volume_A3": 13.1, "largest_move_of_the_host_A": 0.07, "guest_Bader_charge_e": 0.34, "guest_Hirshfeld_moment_muB": 1.04, "segregation_energy_eV": -0.2}}, {"form": "in place of Rh, 1.6 Å from the plane (the roomiest site)", "such_places_per_nm2": 3.71, "r²SCAN+rVV10": {"site_without_the_guest": {"neighbours": "9 Rh at a mean 2.67 Å and 9 C at a mean 3.74 Å", "Voronoi_volume_A3": 16.2}, "guest_to_neighbours_A": {"Rh": [2.6, 2.61, 2.61, 2.65, 2.65, 2.66, 2.66, 2.66, 2.66], "C": [3.41, 3.51, 3.53, 3.67, 3.7, 3.76, 3.95, 4.12, 4.22]}, "guest_Voronoi_volume_A3": 15.9, "largest_move_of_the_host_A": 0.02, "guest_Bader_charge_e": 0.23, "guest_Hirshfeld_moment_muB": 1.0, "segregation_energy_eV": -0.17}}], "lowest_form": {"segregation_energy_eV": {"r²SCAN+rVV10": -0.23, "rev-vdW-DF2": -0.07, "RPBE+D4": -0.06}, "agreement": "The methods agree on the sign. In r²SCAN+rVV10, rev-vdW-DF2 and RPBE+D4 the interface binds the guest. They span 0.17 eV, or 74% of the largest."}, "cohesion": {"method": "The cell is parted between its two materials by 13 Å of vacuum, with a dipole correction, and relaxed. The change in the work of separation is the guest's energy on the faces less that in its lowest form at the interface (Rice and Wang's measure), so a positive one strengthens it and a negative one embrittles it. This is ideal brittle parting, with no plasticity, and it matters only as far as the guest gathers there. r²SCAN+rVV10 relaxed 7 of the potential's forms on the faces. The two materials stay joined at the cell's second interface.", "lab_check": "This sort missed its lab check, of the sign of a guest's effect on adhesion. With the guest in the lowest form that counted on either face, r²SCAN (in some cases r²SCAN+rVV10) had the right sign in 12 of 13 cases where it lowers a measured adhesion, and in 6 of 11 where it raises one (3 of 11 before we found values on oxides' faces unsound, and stopped counting them). With the guest kept on the wire's face those were 9 of 13 and 9 of 11. Most of the measurements are loose, and a bare face can be far more reactive than a real one.", "doubts": ["Some of these results are doubtful; see the notes after them."], "with_the_guest_on_the_face_of_the_wire": {"form": "in place of Rh, 2.1 Å beneath the outermost plane of the face of Rh", "r²SCAN+rVV10": {"site_without_the_guest": {"neighbours": "12 Rh at a mean 2.67 Å", "Voronoi_volume_A3": 13.4}, "guest_to_neighbours_A": {"Rh": [2.59, 2.59, 2.6, 2.66, 2.66, 2.66, 2.66, 2.66, 2.67, 2.67, 2.67, 2.67]}, "guest_Voronoi_volume_A3": 13.1, "largest_move_of_the_host_A": 0.47, "guest_Bader_charge_e": 0.34, "guest_Hirshfeld_moment_muB": 1.03, "change_in_work_function_eV": -0.03, "segregation_energy_eV": -0.22}, "rev-vdW-DF2": {"guest_Hirshfeld_moment_muB": 0.27}, "RPBE+D4": {"guest_Hirshfeld_moment_muB": 0.39}, "change_in_work_of_separation_eV_per_guest": {"r²SCAN+rVV10": 0.01, "rev-vdW-DF2": 0.0, "RPBE+D4": -0.04}, "at_this_coverage": {"r²SCAN+rVV10": {"J_m2": 0.0, "percent_of_the_clean_work": 0.3}}, "agreement": "In r²SCAN+rVV10, rev-vdW-DF2 and RPBE+D4 the value is within 0.05 eV of zero."}, "with_the_guest_on_the_face_of_the_other_material": {"form": "added, 1.5 Å beyond the outermost plane of the face of C", "r²SCAN+rVV10": {"guest_to_neighbours_A": {"C": [2.09, 2.1, 2.1, 2.11, 2.11, 2.11]}, "largest_move_of_the_host_A": 0.39, "guest_Bader_charge_e": 0.46, "guest_Hirshfeld_moment_muB": 0.0, "change_in_work_function_eV": -0.58, "segregation_energy_eV": 3.54}, "rev-vdW-DF2": {"guest_Hirshfeld_moment_muB": 0.0}, "RPBE+D4": {"guest_Hirshfeld_moment_muB": 0.0}, "change_in_work_of_separation_eV_per_guest": {"r²SCAN+rVV10": 3.77, "rev-vdW-DF2": 3.28, "RPBE+D4": 3.9}, "at_this_coverage": {"r²SCAN+rVV10": {"J_m2": 0.75, "percent_of_the_clean_work": 122.6}}, "agreement": "The methods agree on the sign. In r²SCAN+rVV10, rev-vdW-DF2 and RPBE+D4 it raises the work of this parting, which isn't the easiest. They span 0.62 eV, or 16% of the largest."}, "notes_on_the_results": {"doubts": ["The host's moves on the faces count from a stored cell, which moves by up to 0.5 Å with no guest.", "In r²SCAN+rVV10, on the faces, the cell without the guest is magnetic, which may be an artefact.", "In RPBE+D4, on the faces, the program questioned a state or an energy (dispersion_reference_change)."]}}, "structure": {"about": "The lowest form at the interface, relaxed in r²SCAN+rVV10, in Å, from the guest outwards. The interface is normal to z.", "cell": [[9.375, 2.32, 0.0], [-6.696, 6.959, 0.0], [0.0, 0.0, 22.198]], "atoms": "Ni 0.00 0.00 0.00; Rh 1.31 -0.76 2.10; Rh 0.01 1.52 2.09; Rh -1.32 -0.75 2.10; Rh 0.00 -1.54 -2.16; Rh -1.33 0.77 -2.16; Rh 1.33 0.77 -2.16; Rh -2.67 0.01 -0.01; Rh 1.33 -2.31 -0.02; Rh -1.34 -2.31 -0.01; Rh -1.33 2.32 -0.01; Rh 1.34 2.31 -0.01; Rh 2.67 -0.01 -0.01; Rh 2.68 1.54 2.13; Rh -2.68 1.56 2.13; Rh 0.00 -3.09 2.13; Rh -2.67 -1.54 -2.17; Rh 2.67 -1.54 -2.18; Rh 0.00 3.09 -2.18; Rh 2.67 -3.09 2.14; Rh 1.35 3.86 2.14; Rh 4.01 -0.78 2.14; Rh -4.02 -0.77 2.14; Rh -1.34 3.86 2.14; Rh -2.68 -3.09 2.16; Rh -4.02 0.77 -2.18; Rh -1.34 -3.86 -2.18; Rh 1.34 -3.86 -2.18; Rh -2.68 3.09 -2.17; Rh -1.34 -0.77 -4.37; Rh 2.68 3.09 -2.18; Rh 4.02 0.77 -2.18; Rh 1.34 -0.77 -4.37; Rh 0.00 1.55 -4.37; Rh 4.02 -2.32 -0.01; Rh -4.02 2.32 -0.02; Rh -2.68 1.55 -4.37; Rh 0.00 -3.09 -4.37; Rh -5.35 0.00 -0.02; Rh 2.68 1.54 -4.37; Rh 5.36 0.00 -0.01; C 0.37 -0.13 5.42; C -0.97 0.25 5.38; C 0.70 -1.49 5.36; C -1.97 -0.71 5.26; C 1.37 0.83 5.47; C -1.31 1.61 5.39; C -0.30 -2.45 5.25; C -1.64 -2.06 5.18; C 1.04 2.19 5.43; C -0.30 2.57 5.37; Rh -5.35 1.54 2.13; Rh -4.01 -0.77 -4.37; Rh 2.68 -3.09 -4.37; Rh 5.36 -1.54 -2.17; Rh -1.34 3.87 -4.37; Rh 4.01 -0.77 -4.37; Rh 1.34 3.86 -4.37; Rh -2.68 -3.09 -4.38; C 2.04 -1.87 5.37; C 2.71 0.45 5.41; C 3.05 -0.90 5.35; C -3.32 -0.33 5.26; C -2.65 1.99 5.35; C 0.03 -3.81 5.26; C -2.65 -3.03 5.11; C -3.65 1.03 5.34; C 2.04 3.15 5.37; Rh 0.00 0.00 -6.57; C -0.64 3.92 5.24; C 2.38 -3.23 5.33; C 3.71 1.41 5.36; C -4.32 -1.29 5.24; C 4.38 -1.29 5.23; C -2.98 3.35 5.32; Rh -5.35 1.55 -4.37; Rh -6.70 2.32 -0.02; Rh 6.70 -2.32 -0.01; Rh -2.68 0.00 -6.56; Rh -1.33 2.32 -6.57; Rh 1.34 -2.31 -6.57; Rh -1.34 -2.32 -6.57; Rh 1.34 2.32 -6.57; Rh 2.68 0.00 -6.57; C -4.99 1.41 5.35; C 5.39 -0.32 5.16; C 4.72 -2.65 5.24; C -5.33 2.77 5.33; Rh -4.01 2.32 -6.56; Rh 4.02 -2.32 -6.56; C -6.00 0.45 5.38; Rh -5.36 -0.01 -6.56; Rh 5.36 0.00 -6.57; C -0.67 -1.16 8.54; C -1.67 -2.12 8.28; C -1.01 0.18 8.73; Rh 0.01 -1.54 -8.74; Rh 1.34 0.77 -8.74; Rh -1.35 0.78 -8.74; C 0.66 -1.55 8.72; C -3.01 -1.73 8.29; C 7.06 -2.07 5.17; C -2.34 0.57 8.72; C -0.01 1.17 8.98; C -1.33 -3.48 8.29; C -0.33 2.53 8.72; C 1.34 0.77 9.02; C 1.68 -0.60 8.98; C -3.35 -0.39 8.54; C 0.67 3.48 8.54; Rh -2.68 -1.53 -8.73; Rh 0.00 3.08 -8.74; C 0.99 -2.90 8.74; Rh 2.67 -1.56 -8.75; C 3.03 -0.97 8.73; C -1.66 2.91 8.74; C 0.00 -3.86 8.54; C 4.02 0.00 8.54; C 2.36 1.75 8.98; C 2.00 3.11 8.73; C -7.67 2.18 5.25; C 3.70 1.34 8.72; C -2.66 1.92 9.00; C 3.36 -2.31 8.72; Rh -2.68 3.09 -8.72; Rh -4.02 0.78 -8.72; Rh -1.32 -3.87 -8.73; Rh 1.35 -3.87 -8.72; Rh 4.01 0.78 -8.73; Rh -6.70 2.32 -6.56; Rh 2.69 3.10 -8.74; Rh 6.70 -2.32 -6.57; C 2.34 -3.27 9.00; C 5.35 -0.39 8.28; C -4.68 -0.02 8.74; C 4.69 -2.70 8.54; C -4.02 2.32 9.05; C 5.69 -1.75 8.29; Rh 5.35 -1.55 -8.73; C -5.04 1.34 9.00; C -6.37 1.75 8.72; Rh -1.34 -0.79 -10.87; Rh -0.01 1.53 -10.95; Rh 1.36 -0.78 -10.95; C 7.03 -2.13 8.28; Rh -0.02 -3.11 -10.87; Rh -2.66 1.56 -10.94; Rh 2.67 1.56 -10.95; Rh -2.68 -3.09 -10.84; Rh -4.00 -0.78 -10.87; Rh 1.33 3.88 -10.87; Rh -1.34 3.89 -10.87; Rh 4.04 -0.77 -10.87; Rh 2.66 -3.09 -10.94; Rh -5.35 1.52 -10.94"}, "notes_on_the_results": {"doubts": ["In RPBE+D4, at the interface, the program questioned a state or an energy (dispersion_reference_change)."]}, "run_times": ["r²SCAN+rVV10 stresses of the perfect crystal, for its lattice, in the DFT code (1 atoms): 10 s on 16 vCPUs (AMD EPYC).", "relaxations with the learned potential PET-MAD, which propose the guest's sites, 3 runs (108 to 155 atoms): 131 to 165 s each on 16 vCPUs (AMD EPYC).", "r²SCAN+rVV10 relaxation, 5 runs (108 to 155 atoms): 165 to 1,578 s each on 8 vCPUs (AMD EPYC, AMD EPYC 9755, Intel Xeon, Intel Xeon 6975P-C).", "r²SCAN+rVV10 single point, with a search for lower electronic states, in the DFT code, 3 runs (108 to 155 atoms): 320 to 2,760 s each on 16 vCPUs (AMD EPYC).", "rev-vdW-DF2 stresses of the perfect crystal, for its lattice, in the DFT code (1 atoms): 8 s on 16 vCPUs (AMD EPYC).", "rev-vdW-DF2 single point, with a search for lower electronic states, in the DFT code, 2 runs (108 atoms): 207 to 359 s each on 16 vCPUs (AMD EPYC, Intel Xeon 6975P-C).", "RPBE+D4 stresses of the perfect crystal, for its lattice, in the DFT code (1 atoms): 10 s on 16 vCPUs (AMD EPYC).", "RPBE+D4 single point, with a search for lower electronic states, in the DFT code, 2 runs (108 atoms): 273 to 567 s each on 16 vCPUs (Intel Xeon, Intel Xeon Platinum 8488C).", "r²SCAN+rVV10 relaxation, 10 runs (155 atoms): 812 to 2,369 s each on 16 vCPUs (AMD EPYC, Intel Xeon, Intel Xeon 6975P-C, Intel Xeon Platinum 8488C).", "r²SCAN+rVV10 single point, with a search for lower electronic states, in the DFT code, 10 runs (155 to 156 atoms): 37 to 130 s each on one H100.", "rev-vdW-DF2 single point, with a search for lower electronic states, in the DFT code, 5 runs (155 to 156 atoms): 21 to 37 s each on one H100.", "RPBE+D4 single point, with a search for lower electronic states, in the DFT code, 5 runs (155 to 156 atoms): 24 to 39 s each on one H100.", "r²SCAN+rVV10 relaxation, 12 runs (155 to 156 atoms): 21 to 104 s each on one H100."]}